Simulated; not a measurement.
{"material": "Si₀.₁₅₆₂₅Ge₀.₈₄₃₇₅/Si₀.₅Ge₀.₅ on Ge(001)", "family": "junctions of silicon, germanium and tin", "design": {"substrate": "Ge", "face": "001", "first": "Si0.15625Ge0.84375", "second": "Si0.5Ge0.5"}, "junction": "Si₀.₁₅₆₂₅Ge₀.₈₄₃₇₅/Si₀.₅Ge₀.₅ on Ge(001)", "substrate": "Ge", "face": "001", "method": "VASP. Each layer is strained to the substrate's lattice and relaxed in r²SCAN+rVV10. Its band edges are HSE06's, plus the shift that spin–orbit coupling gives the valence edge in r²SCAN. A superlattice of the two, relaxed in r²SCAN, lines them up. An alloy's conduction edge is the centre of its lowest unfolded valley. Its valence edge comes from the centre of its cell's three top levels, split again by the standard three-band formula, with its parents' calculated splitting under this strain and the cell's own strength of spin–orbit coupling.", "check_against_measurements": {"summary": "Against 19 measured junctions on (001), the barrier for holes missed by 0.10 eV on average, which passed narrowly. Most were measured by only one laboratory each, 17 have pure silicon as one side, and only three differ in tin, by up to 10%. The four barriers for electrons all join silicon to alloys with at most 35% germanium, so those in germanium-rich or tin alloys are unchecked, as are junctions of germanium with its tin alloys, the (110) face and the gaps.", "properties": {"barrier for holes": {"bar": "met", "least_change_taken_as_resolved": "0.2 eV"}, "barrier for electrons": {"bar": "missed, with only four measured junctions against the six needed, though those were 0.05 eV off on average", "least_change_taken_as_resolved": "0.2 eV"}}}, "limits": "The atoms are at rest and the interfaces abrupt. Each layer is taken as coherent and uniform, whether or not it could be grown so. This method's gaps are mostly too small, by up to about 0.3 eV in cubic III–V compounds, 0.5 in cubic II–VI ones and 0.9 in ZnO, so it can close a narrow gap that is really open. Against the centre of the top levels in cells of 256 atoms, in r²SCAN without spin–orbit coupling, an alloy's valence edge was mostly within 0.04 eV, but up to 0.12 too low in alloys of very unlike anions, whose highest, partly localised level lay up to 0.18 above it. The small cell also mixes the valleys, so the conduction edge can lie 0.3 eV above the cell's lowest level, and is then uncertain by about 0.1.", "definition": "A barrier is the step in energy that a carrier meets in passing from the first layer into the second, as the mean of the superlattice's two interfaces. For electrons it is the second layer's conduction edge less the first's, and for holes the first layer's valence edge less the second's.", "barriers_eV": {"HSE06": {"electrons": -0.366, "holes": 0.147}, "HSE06 with spin–orbit coupling": {"electrons": -0.366, "holes": 0.19}}, "alignment_as_calculated": "of type II, with electrons in the second layer and holes in the first, whose edges lie 0.48 eV apart, though its smaller barrier is near enough to zero for the method's error to change the type", "first_layer": {"material": "Si0.15625Ge0.84375", "cell": "one special quasirandom structure of 32 atoms", "unstrained_a_by_Vegards_law_A": 5.616, "mean_strain_in_plane_percent": 0.61, "strain_along_growth_axis_percent": -0.6, "mean_tensile_stress_in_plane_GPa": 1.0, "mean_bond_lengths_A": {"Ge–Ge": 2.449, "Si–Ge": 2.409, "Si–Si": 2.371}, "band_gap_eV": {"HSE06": 0.906, "HSE06 with spin–orbit coupling": 0.844}, "HSE06_valleys_above_conduction_edge_eV": {"L": [0.0, 0.01, 0.0, 0.01], "Δ": [0.13, 0.13, 0.0], "X": [0.24, 0.26, 0.14], "Γ": [0.35]}, "splitting_of_top_two_valence_bands_from_its_parents_under_this_strain_eV": 0.058, "small_cells_own_highest_level_above_the_valence_edge_eV": 0.003, "structure_before_relaxing": {"cell_A": [[7.99, 0.0, 0.0], [0.0, 7.99, 0.0], [0.0, 0.0, 11.168]], "symbols": ["Si", "Ge", "Ge", "Ge", "Si", "Ge", "Ge", "Ge", "Ge", "Ge", "Ge", "Ge", "Si", "Ge", "Ge", "Ge", "Ge", "Ge", "Si", "Si", "Ge", "Ge", "Ge", "Ge", "Ge", "Ge", "Ge", "Ge", "Ge", "Ge", "Ge", "Ge"], "positions_A": [[0.0, 0.0, 0.698], [1.998, 0.0, 2.094], [1.998, 1.998, 3.49], [0.0, 1.998, 4.886], [0.0, 0.0, 6.282], [1.998, 0.0, 7.678], [1.998, 1.998, 9.074], [0.0, 1.998, 10.47], [0.0, 3.995, 0.698], [1.998, 3.995, 2.094], [1.998, 5.993, 3.49], [0.0, 5.993, 4.886], [0.0, 3.995, 6.282], [1.998, 3.995, 7.678], [1.998, 5.993, 9.074], [0.0, 5.993, 10.47], [3.995, 0.0, 0.698], [5.993, 0.0, 2.094], [5.993, 1.998, 3.49], [3.995, 1.998, 4.886], [3.995, 0.0, 6.282], [5.993, 0.0, 7.678], [5.993, 1.998, 9.074], [3.995, 1.998, 10.47], [3.995, 3.995, 0.698], [5.993, 3.995, 2.094], [5.993, 5.993, 3.49], [3.995, 5.993, 4.886], [3.995, 3.995, 6.282], [5.993, 3.995, 7.678], [5.993, 5.993, 9.074], [3.995, 5.993, 10.47]]}, "structure_after_relaxing": {"cell_A": [[7.99, 0.0, 0.0], [0.0, 7.99, 0.0], [0.0, 0.0, 11.165]], "symbols": ["Si", "Ge", "Ge", "Ge", "Si", "Ge", "Ge", "Ge", "Ge", "Ge", "Ge", "Ge", "Si", "Ge", "Ge", "Ge", "Ge", "Ge", "Si", "Si", "Ge", "Ge", "Ge", "Ge", "Ge", "Ge", "Ge", "Ge", "Ge", "Ge", "Ge", "Ge"], "positions_A": [[-0.005, 0.009, 0.712], [1.97, 0.006, 2.082], [2.013, 1.993, 3.518], [-0.028, 1.998, 4.908], [-0.004, 0.005, 6.274], [1.973, 0.009, 7.64], [1.983, 1.993, 9.065], [-0.0, 1.969, 10.492], [-0.005, 3.986, 0.712], [1.997, 3.99, 2.106], [1.984, 5.998, 3.495], [-0.001, 5.993, 4.932], [-0.004, 3.99, 6.275], [1.969, 3.986, 7.647], [1.987, 5.997, 9.059], [-0.005, 6.021, 10.498], [4.0, 0.004, 0.703], [6.02, 0.032, 2.107], [5.979, 1.993, 3.517], [4.022, 1.993, 4.856], [4.001, 0.032, 6.251], [6.018, 0.004, 7.647], [6.007, 1.993, 9.065], [3.995, 1.997, 10.453], [3.999, 3.991, 0.703], [5.992, 3.963, 2.129], [6.006, 5.997, 3.495], [3.996, 5.997, 4.877], [4.0, 3.963, 6.251], [6.022, 3.991, 7.654], [6.003, 5.997, 9.059], [3.999, 5.993, 10.459]]}}, "second_layer": {"material": "Si0.5Ge0.5", "cell": "one special quasirandom structure of 32 atoms", "unstrained_a_by_Vegards_law_A": 5.541, "mean_strain_in_plane_percent": 1.97, "strain_along_growth_axis_percent": -1.7, "mean_tensile_stress_in_plane_GPa": 3.3, "mean_bond_lengths_A": {"Ge–Ge": 2.46, "Si–Ge": 2.417, "Si–Si": 2.378}, "band_gap_eV": {"HSE06": 0.687, "HSE06 with spin–orbit coupling": 0.668}, "HSE06_valleys_above_conduction_edge_eV": {"Δ": [0.37, 0.37, 0.0], "X": [0.49, 0.49, 0.16], "L": [0.5, 0.5, 0.49, 0.49], "Γ": [1.38]}, "splitting_of_top_two_valence_bands_from_its_parents_under_this_strain_eV": 0.217, "small_cells_own_highest_level_above_the_valence_edge_eV": -0.006, "structure_before_relaxing": {"cell_A": [[7.99, 0.0, 0.0], [0.0, 7.99, 0.0], [0.0, 0.0, 10.881]], "symbols": ["Ge", "Si", "Ge", "Ge", "Ge", "Ge", "Si", "Ge", "Si", "Si", "Si", "Ge", "Si", "Ge", "Ge", "Ge", "Ge", "Si", "Si", "Si", "Ge", "Ge", "Ge", "Si", "Si", "Si", "Ge", "Si", "Si", "Ge", "Si", "Si"], "positions_A": [[0.0, 0.0, 0.68], [1.998, 0.0, 2.04], [1.998, 1.998, 3.4], [0.0, 1.998, 4.76], [0.0, 0.0, 6.121], [1.998, 0.0, 7.481], [1.998, 1.998, 8.841], [0.0, 1.998, 10.201], [0.0, 3.995, 0.68], [1.998, 3.995, 2.04], [1.998, 5.993, 3.4], [0.0, 5.993, 4.76], [0.0, 3.995, 6.121], [1.998, 3.995, 7.481], [1.998, 5.993, 8.841], [0.0, 5.993, 10.201], [3.995, 0.0, 0.68], [5.993, 0.0, 2.04], [5.993, 1.998, 3.4], [3.995, 1.998, 4.76], [3.995, 0.0, 6.121], [5.993, 0.0, 7.481], [5.993, 1.998, 8.841], [3.995, 1.998, 10.201], [3.995, 3.995, 0.68], [5.993, 3.995, 2.04], [5.993, 5.993, 3.4], [3.995, 5.993, 4.76], [3.995, 3.995, 6.121], [5.993, 3.995, 7.481], [5.993, 5.993, 8.841], [3.995, 5.993, 10.201]]}, "structure_after_relaxing": {"cell_A": [[7.99, 0.0, 0.0], [0.0, 7.99, 0.0], [0.0, 0.0, 10.894]], "symbols": ["Ge", "Si", "Ge", "Ge", "Ge", "Ge", "Si", "Ge", "Si", "Si", "Si", "Ge", "Si", "Ge", "Ge", "Ge", "Ge", "Si", "Si", "Si", "Ge", "Ge", "Ge", "Si", "Si", "Si", "Ge", "Si", "Si", "Ge", "Si", "Si"], "positions_A": [[0.0, 0.0, 0.74], [2.014, -0.028, 2.07], [2.028, 2.013, 3.378], [-0.031, 2.029, 4.745], [0.0, -0.0, 6.132], [2.016, 0.031, 7.519], [2.029, 2.015, 8.878], [0.031, 2.028, 10.237], [-0.0, 3.995, 0.733], [2.012, 4.024, 2.015], [2.029, 5.978, 3.378], [0.031, 5.961, 4.745], [0.0, 3.995, 6.128], [2.013, 3.964, 7.46], [2.028, 5.976, 8.878], [-0.031, 5.962, 10.237], [3.995, -0.0, 0.68], [5.976, 0.028, 2.07], [5.962, 2.013, 3.378], [4.023, 2.028, 4.743], [3.995, -0.0, 6.072], [5.975, -0.031, 7.519], [5.962, 2.015, 8.878], [3.966, 2.028, 10.234], [3.995, 3.995, 0.679], [5.978, 3.966, 2.015], [5.962, 5.977, 3.378], [3.967, 5.962, 4.743], [3.995, 3.995, 6.073], [5.977, 4.026, 7.46], [5.962, 5.976, 8.878], [4.024, 5.962, 10.234]]}}, "superlattice_before_relaxing": {"cell_A": [[7.99, 0.0, 0.0], [0.0, 7.99, 0.0], [0.0, 0.0, 33.089]], "symbols": ["Si", "Ge", "Ge", "Ge", "Si", "Ge", "Ge", "Ge", "Ge", "Ge", "Ge", "Ge", "Si", "Ge", "Ge", "Ge", "Ge", "Ge", "Si", "Si", "Ge", "Ge", "Ge", "Ge", "Ge", "Ge", "Ge", "Ge", "Ge", "Ge", "Ge", "Ge", "Si", "Ge", "Ge", "Ge", "Ge", "Ge", "Ge", "Ge", "Ge", "Ge", "Si", "Si", "Ge", "Ge", "Ge", "Ge", "Ge", "Si", "Ge", "Ge", "Ge", "Ge", "Si", "Ge", "Si", "Si", "Si", "Ge", "Si", "Ge", "Ge", "Ge", "Ge", "Si", "Si", "Si", "Ge", "Ge", "Ge", "Si", "Si", "Si", "Ge", "Si", "Si", "Ge", "Si", "Si", "Ge", "Si", "Ge", "Ge", "Si", "Si", "Si", "Ge", "Ge", "Si", "Si", "Si", "Si", "Si", "Ge", "Si"], "positions_A": [[7.985, 0.009, 0.712], [1.97, 0.006, 2.082], [2.013, 1.993, 3.518], [7.963, 1.998, 4.908], [7.986, 0.005, 6.274], [1.973, 0.009, 7.64], [1.983, 1.993, 9.065], [7.99, 1.969, 10.492], [7.985, 3.986, 0.712], [1.997, 3.99, 2.106], [1.984, 5.998, 3.495], [7.989, 5.993, 4.932], [7.986, 3.99, 6.275], [1.969, 3.986, 7.647], [1.987, 5.997, 9.059], [7.986, 6.021, 10.498], [4.0, 0.004, 0.703], [6.02, 0.032, 2.107], [5.979, 1.993, 3.517], [4.022, 1.993, 4.856], [4.001, 0.032, 6.251], [6.018, 0.004, 7.647], [6.007, 1.993, 9.065], [3.995, 1.997, 10.453], [3.999, 3.991, 0.703], [5.992, 3.963, 2.129], [6.006, 5.997, 3.495], [3.996, 5.997, 4.877], [4.0, 3.963, 6.251], [6.022, 3.991, 7.654], [6.003, 5.997, 9.059], [3.999, 5.993, 10.459], [7.985, 0.009, 11.877], [1.97, 0.006, 13.247], [2.013, 1.993, 14.683], [7.963, 1.998, 16.073], [7.985, 3.986, 11.876], [1.997, 3.99, 13.271], [1.984, 5.998, 14.659], [7.989, 5.993, 16.097], [4.0, 0.004, 11.868], [6.02, 0.032, 13.271], [5.979, 1.993, 14.682], [4.022, 1.993, 16.021], [3.999, 3.991, 11.868], [5.992, 3.963, 13.294], [6.006, 5.997, 14.66], [3.996, 5.997, 16.042], [0.0, 0.0, 17.487], [2.014, 7.962, 18.817], [2.028, 2.013, 20.125], [7.959, 2.029, 21.492], [0.0, 7.99, 22.88], [2.016, 0.031, 24.267], [2.029, 2.015, 25.625], [0.031, 2.028, 26.984], [0.0, 3.995, 17.48], [2.012, 4.024, 18.763], [2.029, 5.978, 20.125], [0.031, 5.961, 21.492], [0.0, 3.995, 22.876], [2.013, 3.964, 24.207], [2.028, 5.976, 25.625], [7.959, 5.962, 26.984], [3.995, 7.99, 17.427], [5.976, 0.028, 18.817], [5.962, 2.013, 20.125], [4.023, 2.028, 21.49], [3.995, 0.0, 22.819], [5.975, 7.96, 24.267], [5.962, 2.015, 25.625], [3.966, 2.028, 26.981], [3.995, 3.995, 17.426], [5.978, 3.966, 18.763], [5.962, 5.977, 20.125], [3.967, 5.962, 21.49], [3.995, 3.995, 22.821], [5.977, 4.026, 24.207], [5.962, 5.976, 25.625], [4.024, 5.962, 26.981], [0.0, 0.0, 28.381], [2.014, 7.962, 29.712], [2.028, 2.013, 31.019], [7.959, 2.029, 32.387], [0.0, 3.995, 28.374], [2.012, 4.024, 29.657], [2.029, 5.978, 31.019], [0.031, 5.961, 32.387], [3.995, 7.99, 28.321], [5.976, 0.028, 29.712], [5.962, 2.013, 31.019], [4.023, 2.028, 32.384], [3.995, 3.995, 28.32], [5.978, 3.966, 29.657], [5.962, 5.977, 31.019], [3.967, 5.962, 32.384]]}, "superlattice_after_relaxing": {"cell_A": [[7.99, 0.0, 0.0], [0.0, 7.99, 0.0], [0.0, 0.0, 33.089]], "symbols": ["Si", "Ge", "Ge", "Ge", "Si", "Ge", "Ge", "Ge", "Ge", "Ge", "Ge", "Ge", "Si", "Ge", "Ge", "Ge", "Ge", "Ge", "Si", "Si", "Ge", "Ge", "Ge", "Ge", "Ge", "Ge", "Ge", "Ge", "Ge", "Ge", "Ge", "Ge", "Si", "Ge", "Ge", "Ge", "Ge", "Ge", "Ge", "Ge", "Ge", "Ge", "Si", "Si", "Ge", "Ge", "Ge", "Ge", "Ge", "Si", "Ge", "Ge", "Ge", "Ge", "Si", "Ge", "Si", "Si", "Si", "Ge", "Si", "Ge", "Ge", "Ge", "Ge", "Si", "Si", "Si", "Ge", "Ge", "Ge", "Si", "Si", "Si", "Ge", "Si", "Si", "Ge", "Si", "Si", "Ge", "Si", "Ge", "Ge", "Si", "Si", "Si", "Ge", "Ge", "Si", "Si", "Si", "Si", "Si", "Ge", "Si"], "positions_A": [[7.984, 0.013, 0.695], [1.976, 0.015, 2.056], [2.018, 1.991, 3.506], [7.961, 1.997, 4.89], [7.987, 0.005, 6.259], [1.972, 0.01, 7.631], [1.982, 1.992, 9.06], [7.991, 1.968, 10.495], [7.985, 3.981, 0.705], [2.005, 3.982, 2.087], [1.988, 6.0, 3.468], [7.992, 5.993, 4.91], [7.987, 3.991, 6.26], [1.968, 3.987, 7.64], [1.986, 5.999, 9.054], [7.985, 6.023, 10.501], [4.001, 0.006, 0.655], [6.014, 0.03, 2.083], [5.975, 1.993, 3.496], [4.024, 1.992, 4.847], [4.001, 0.031, 6.242], [6.021, 0.004, 7.638], [6.009, 1.992, 9.061], [3.995, 1.995, 10.45], [4.001, 3.99, 0.664], [5.985, 3.967, 2.112], [6.002, 5.999, 3.479], [3.994, 5.999, 4.863], [4.001, 3.965, 6.241], [6.025, 3.992, 7.647], [6.004, 5.999, 9.055], [4.0, 5.996, 10.456], [7.986, 0.009, 11.891], [1.974, 0.003, 13.264], [2.02, 2.0, 14.69], [7.968, 2.023, 16.071], [7.985, 3.987, 11.882], [2.001, 3.993, 13.274], [1.991, 5.992, 14.68], [7.982, 5.968, 16.1], [4.0, 0.004, 11.874], [6.016, 0.034, 13.288], [5.972, 2.0, 14.699], [4.018, 2.015, 16.051], [3.999, 3.992, 11.864], [5.988, 3.962, 13.297], [5.998, 5.992, 14.67], [4.002, 5.974, 16.076], [-0.005, 0.008, 17.487], [2.012, 7.979, 18.816], [2.024, 2.014, 20.137], [7.957, 2.03, 21.503], [0.001, 7.987, 22.884], [2.016, 0.03, 24.275], [2.029, 2.017, 25.633], [0.033, 2.032, 26.994], [-0.005, 3.988, 17.468], [2.012, 4.005, 18.749], [2.031, 5.975, 20.104], [0.036, 5.959, 21.486], [0.001, 3.998, 22.878], [2.013, 3.964, 24.211], [2.028, 5.972, 25.633], [7.958, 5.958, 26.992], [4.001, 8.024, 17.444], [5.979, 0.028, 18.827], [5.965, 2.014, 20.129], [4.025, 2.029, 21.492], [3.993, -0.002, 22.822], [5.973, 7.957, 24.273], [5.961, 2.018, 25.632], [3.965, 2.033, 26.993], [4.001, 3.963, 17.417], [5.979, 3.965, 18.76], [5.96, 5.974, 20.127], [3.961, 5.961, 21.485], [3.993, 3.996, 22.821], [5.976, 4.029, 24.209], [5.96, 5.973, 25.633], [4.023, 5.957, 26.991], [0.0, -0.002, 28.383], [2.016, 7.956, 29.71], [2.028, 2.0, 31.019], [7.964, 1.972, 32.388], [0.0, 3.996, 28.39], [2.008, 4.03, 29.683], [2.025, 5.991, 31.047], [0.019, 6.016, 32.416], [3.994, 7.988, 28.321], [5.973, 0.029, 29.705], [5.962, 1.999, 31.027], [4.019, 2.001, 32.383], [3.994, 3.997, 28.343], [5.982, 3.965, 29.679], [5.965, 5.99, 31.025], [3.979, 5.989, 32.395]]}, "run_times": ["r²SCAN+rVV10 relaxation of a strained layer in VASP, 2 runs (32 atoms): 1,088 to 1,433 s each on 16 vCPUs (AMD EPYC, Intel Xeon).", "r²SCAN and HSE06 levels of a strained layer in VASP, 2 runs (32 atoms): 1,509 to 3,669 s each on 16 vCPUs (AMD EPYC).", "r²SCAN levels of a strained layer, without and with spin–orbit coupling, in VASP, 2 runs (32 atoms): 474 to 1,397 s each on 16 vCPUs (AMD EPYC).", "r²SCAN relaxation of the superlattice in VASP (96 atoms): 641 s on 60 vCPUs (Intel Xeon)."]}